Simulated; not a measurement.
{"formula": "K3IrO3", "space_group": "P6_3/mmc", "property": "effective masses", "method": {"name": "r²SCAN without spin–orbit coupling or phonons, as the bare bands' conductivity masses, averaged over each edge's carriers at 300 K", "program": "The DFT code and BoltzTraP2 26.3.1"}, "notes": ["A carrier's mass is the harmonic mean over directions.", "The distance to the next band is the least at one k-point, among the states within 0.1 eV of the edge.", "The remaining notes are on the crystal's structure and ground state.", "In our tests on compounds of Rh, Ir, Pd, Pt or Au with oxygen or a halogen, the gap in r²SCAN was typically 30 to 50% narrower than HSE06's, which may itself be too wide."], "caution": "Some of these results are doubtful; see the notes after them.", "structure": {"cell": {"a": 7.99, "c": 5.434}, "sites": [["K", "6h", 0.8182, 0.6364, 0.25], ["Ir", "2c", "1/3", "2/3", 0.25], ["O", "6h", 0.1998, 0.3996, 0.25]], "relaxed_in": "r²SCAN", "starting_structure": "a calculated one from the Alexandria database"}, "values": {"electron_mass_mₑ": 7.1, "electron_masses_by_direction_mₑ": {"in the ab plane": 17, "along c": 3.3}, "electron_density_of_states_mass_mₑ": 9.3, "effective_density_of_conduction_states_at_300_K_per_cm3": 7.1e+20, "conduction_bottom_at": "K", "distance_to_the_next_conduction_band_eV": 0.22, "hole_mass_mₑ": 7.9, "hole_masses_by_direction_mₑ": {"in the ab plane": 44, "along c": 3.0}, "hole_density_of_states_mass_mₑ": 10, "effective_density_of_valence_states_at_300_K_per_cm3": 8.5e+20, "valence_top_at": "K", "distance_to_the_next_valence_band_eV": 0.0}, "ground_state": {"method": "r²SCAN", "program": "dft", "energy_above_hull_meV_per_atom": 101, "magnetic_order": "none"}, "notes_on_the_results": {"notes": ["HSE06 puts the conduction bottom at Γ, so the electrons' masses may differ from these.", "The gap of these bands, 1.32 eV, is well under HSE06's with spin–orbit coupling, 2.53, so their edges may be other states than the real ones, or have other shapes."], "on_the_method": {"known_error": "We have no test on bands as narrow as its electrons' and holes', whose masses depend strongly on the functional, and whose real carriers often hop as small polarons."}}, "run_times": {"this_property": ["r²SCAN single point with band energies (14 atoms, 45 k-points, bands at 30 k-points): 14 s on 4 vCPUs (Intel Xeon).", "r²SCAN single point with band energies, 3 runs (14 atoms, 45 k-points): from 8 s (bands at 100 k-points) to 35 s (bands at 320 k-points) on 16 vCPUs (Intel Xeon), summing to 57 s.", "BoltzTraP2, band interpolation and Boltzmann transport (14 atoms, 9 bands, 106 irreducible k-points): 4 s on 4 vCPUs (Intel Xeon).", "Together these used 16 vCPU-minutes."]}}